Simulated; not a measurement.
{"title": "First ligand exchange, on AlN(10-10), with one NH₂ on each top Al and one H on each top N: SiCl₄ binds at N–H and loses Cl as HCl", "sort": "first ligand exchange", "process": "Steps of this sort occur in a precursor's half-cycle of atomic layer deposition. These molecules and this surface are one of many combinations that were calculated for comparison, and need not be a working process.", "equation": "N–H* + SiCl₄ → N–SiCl₃* + HCl", "notation": "A star marks what is bound to the surface.", "surface": "AlN(10-10), with one NH₂ on each top Al and one H on each top N", "molecules": ["SiCl₄, silicon tetrachloride", "HCl, hydrogen chloride"], "series": [{"series": "on several surfaces: SiCl₄ binds at X–H and loses Cl as HCl", "what_changes": "the surface", "here": "AlN(10-10), with one NH₂ on each top Al and one H on each top N"}, {"series": "on AlN(10-10), with one NH₂ on each top Al and one H on each top N: MCl₄ binds at N–H and loses Cl as HCl", "what_changes": "the central atom M", "here": "Si"}, {"series": "on AlN(10-10), with one NH₂ on each top Al and one H on each top N: a precursor of Si binds at N–H and loses Cl as HCl", "what_changes": "the rest of the precursor", "here": "SiCl₄"}], "method": {"slab": "The slab was cut from the bulk crystal, with 4 bilayers and the same ending on its back. That and the lowest 2 bilayers are held. The best arrangements from annealing with the learned potential PET-MAD-S were at most 0.01 eV lower in DFT. The cell has r²SCAN+rVV10's own lattice constants. For this record DFT relaxed all but the 72 held atoms of the slab's 144 (Al₄₈N₆₀H₃₆), in a periodic cell of 10.56 by 9.95 Å at 118° (0.93 nm²) that is 30 Å high.", "dft": "Plane-wave PAW DFT in our DFT code, with a cutoff of 510 eV (around which the plane waves fade out), the Γ point alone, Gaussian smearing of 0.01 eV and a dipole correction. Each gas is one molecule in a box, at the same cutoff. Structures were converged on r²SCAN+rVV10's own forces, to 0.03 eV/Å unless a doubt says otherwise, by our optimiser, in which a learned potential only chooses the next point. Each energy is then a single point with a search for lower electronic states, magnetic ones included. The values in HSE06-D3(BJ), rev-vdW-DF2, RPBE and ωB97M-V are such single points on r²SCAN+rVV10's structures, and not those methods' own minima or saddles. RPBE has no dispersion term, so can put a state that dispersion binds, as it does a large adsorbed molecule, far too high.", "search": "Paths were searched with the potential PET-MAD (PET-MAD-S 1.6, learned from r²SCAN without spin), with D3(BJ) added. From 20 choices of reacting atoms it relaxed 215 poses with the bonds half made, tried to climb from 35 of them to saddles, and drove the bonds from 20 other starts, and found 29 paths, repeats included. The choices were of these sorts: at an NH₂ bonded to one Al, with that group's own hydrogen; at an NH₂ bonded to one Al, with the proton brought to an NH₂ bonded to one Al; at an NH bonded to three Al, with that group's own hydrogen; at an NH bonded to three Al, with the proton brought to an NH₂ bonded to one Al; at an NH₂ bonded to one Al, with the proton of a neighbour, an NH bonded to three Al; at an NH₂ bonded to one Al, with the proton of a neighbour, an NH₂ bonded to one Al; at an NH bonded to three Al, with the proton of a neighbour, an NH₂ bonded to one Al; at an NH bonded to three Al, with the proton of a neighbour, an NH bonded to three Al. A second learned potential made 150 further searches for saddles and relaxed 200 poses of the adsorbed gas. 5 of the lowest paths were then tried in DFT. The record gives one that runs downhill from the gas if there is one, and otherwise the lowest, preferring those without side reactions. Each saddle has a negative curvature in DFT, and was followed down on both sides. A lower path, or another reaction altogether, may exist. Any barrier between the gas and the path's start wasn't searched for in DFT.", "zero_point_terms": "They are harmonic, from the vibrations of 9 atoms at and around the reacting bonds, with all the others held. Each is for r²SCAN+rVV10's own states, and needn't suit a method whose value is between others. ", "warnings": "The optimiser's points go through the program's interface for dynamics, which can warn of a trajectory's energy whenever the search jumps to an unrelated structure. A real change of electronic state at a given structure shows against its single point, and is then listed as a doubt."}, "known_errors": ["This sort of step missed our check against measurements. Against 4 measured apparent activation energies, of silanes with silica's OH and of water with Al–CH₃, with zero-point terms added, r²SCAN+rVV10 was off by 0.27 eV on average (31% of their mean size), and too low in 2. On the same structures the error was 0.26 eV (30%) in HSE06-D3(BJ), 0.28 eV (33%) in rev-vdW-DF2, 0.48 eV (56%) in RPBE. Of 5 differences over 0.3 eV between those cases, r²SCAN+rVV10 had the right sign in 3, and was off by 0.45 eV (55%) on average. One reference was measured in supercritical CO₂, and one is our slope through two measured rates. No barrier of a metal precursor, or on a nitride, was checked. As a rough test of energies, one molecule's ligand exchanges in r²SCAN+rVV10 released this share of a whole cycle's measured heat, which includes the film's condensation: 72% for Al₂O₃.", "In 97 random steps of this kind, searched with one potential, a second search with twice the tries found a path more than 0.1 eV lower, or one with no barrier, in 16, where barriers averaged 0.9 eV. Three slower ones hadn't ended, and neither search can find a mechanism that wasn't among its routes.", "On our structures, mostly of non-metals, VASP's single points repeated 133 of r²SCAN+rVV10's barriers to 0.008 eV on average (1% of their mean size), and 159 reaction energies to 0.012 eV (1%). A finer k-mesh moved such values by under 0.01 eV on average (under 1%), and by 0.17 eV at most.", "Energies are electronic ones, extrapolated to no smearing, with no zero-point, thermal or entropy terms and no spin–orbit coupling. They hold for this slab and coverage, and the slab's size wasn't varied for this case."], "doubts": ["Some of these results are doubtful; see the notes after them."], "reacting_bonds": {"site_and_mechanism": "at an NH₂ bonded to one Al, with that group's own hydrogen", "bonds_to_form": ["Si145–N103"], "bonds_to_break": ["N103–H105", "Si145–Cl146"], "pairs_that_the_search_drew_together": ["H105–Cl146"]}, "outcome": "Two saddles were found on the path. The path's largest rise is from the path's start to the products apart.", "values": [{"quantity": "barrier", "definition": "The energy of saddle 1 less that of the path's start. It's the path's largest rise from a minimum to a later saddle.", "eV": {"r²SCAN+rVV10": 0.55, "HSE06-D3(BJ)": 0.54, "rev-vdW-DF2": 0.49, "RPBE": 0.44, "ωB97M-V": 0.61}, "agreement": "The slab's 4 methods with dispersion span 0.12 eV, or 22% of r²SCAN+rVV10's value.", "zero_point_term_to_add_eV": {"r²SCAN+rVV10": -0.04}}, {"quantity": "saddle's energy from the gas", "definition": "The energy of saddle 1 less that of the reactants apart. It's negative where the saddle lies below the gas's level.", "eV": {"r²SCAN+rVV10": -0.47, "HSE06-D3(BJ)": -0.7, "rev-vdW-DF2": -0.36, "RPBE": 1.03, "ωB97M-V": -0.46}, "agreement": "The slab's 4 methods with dispersion agree on the sign, and span 0.34 eV, or 72% of r²SCAN+rVV10's value. RPBE, without dispersion, has the opposite sign to r²SCAN+rVV10.", "zero_point_term_to_add_eV": {"r²SCAN+rVV10": 0.04}}, {"quantity": "reverse barrier, out of an earlier well", "definition": "The energy of saddle 1 less that of intermediate 1. It's the largest such rise on the way back from the path's end. Intermediate 1 comes before the step's own change is complete, and from the path's end back to it the largest rise is only 0.06 eV in r²SCAN+rVV10.", "eV": {"r²SCAN+rVV10": 0.52, "HSE06-D3(BJ)": 0.56, "rev-vdW-DF2": 0.54, "RPBE": 0.49, "ωB97M-V": 0.51}, "agreement": "The slab's 4 methods with dispersion span 0.05 eV, or 10% of r²SCAN+rVV10's value.", "zero_point_term_to_add_eV": {"r²SCAN+rVV10": 0.0}}, {"quantity": "largest rise", "definition": "Each method's own largest rise from one state to a later one, between the reactants and the products, among the states that it calculated. In r²SCAN+rVV10 it's from the path's start to the products apart.", "eV": {"r²SCAN+rVV10": 0.84, "HSE06-D3(BJ)": 0.84, "rev-vdW-DF2": 0.74, "RPBE": 1.03, "ωB97M-V": 0.82}, "agreement": "The slab's 4 methods with dispersion span 0.10 eV, or 12% of r²SCAN+rVV10's value.", "zero_point_term_to_add_eV": {"r²SCAN+rVV10": -0.19}}, {"quantity": "adsorption energy", "definition": "The energy of the path's start less that of the reactants apart. It's negative where the gas binds. In that state N103–Si145 formed already, though none of the step's bonds has parted. Only places near the reacting sites were searched.", "eV": {"r²SCAN+rVV10": -1.01, "HSE06-D3(BJ)": -1.24, "rev-vdW-DF2": -0.85, "RPBE": 0.59, "ωB97M-V": -1.08}, "agreement": "The slab's 4 methods with dispersion agree on the sign, and span 0.39 eV, or 39% of r²SCAN+rVV10's value. RPBE, without dispersion, has the opposite sign to r²SCAN+rVV10.", "zero_point_term_to_add_eV": {"r²SCAN+rVV10": 0.09}}, {"quantity": "reaction energy", "definition": "The energy of the products apart less that of the reactants apart. It's negative where the step releases energy. The surface after was relaxed from this path's end, and may not be in its lowest form.", "eV": {"r²SCAN+rVV10": -0.17, "HSE06-D3(BJ)": -0.42, "rev-vdW-DF2": -0.15, "RPBE": 0.59, "ωB97M-V": -0.25}, "agreement": "The slab's 4 methods with dispersion agree on the sign, and span 0.27 eV, or 159% of r²SCAN+rVV10's value. RPBE, without dispersion, has the opposite sign to r²SCAN+rVV10.", "zero_point_term_to_add_eV": {"r²SCAN+rVV10": -0.11}}, {"quantity": "reaction energy before anything leaves", "definition": "The energy of the path's end less that of the reactants apart.", "eV": {"r²SCAN+rVV10": -0.63, "HSE06-D3(BJ)": -0.89, "rev-vdW-DF2": -0.57, "RPBE": 0.56, "ωB97M-V": -0.68}, "agreement": "The slab's 4 methods with dispersion agree on the sign, and span 0.32 eV, or 51% of r²SCAN+rVV10's value. RPBE, without dispersion, has the opposite sign to r²SCAN+rVV10.", "zero_point_term_to_add_eV": {"r²SCAN+rVV10": -0.06}}, {"quantity": "desorption energy of what leaves", "definition": "The energy of the products apart less that of the path's end. It includes the surface's relaxation afterwards, and no barrier to it was searched for.", "eV": {"r²SCAN+rVV10": 0.46, "HSE06-D3(BJ)": 0.47, "rev-vdW-DF2": 0.42, "RPBE": 0.03, "ωB97M-V": 0.43}, "agreement": "The slab's 4 methods with dispersion agree on the sign, and span 0.05 eV, or 11% of r²SCAN+rVV10's value.", "zero_point_term_to_add_eV": {"r²SCAN+rVV10": -0.04}}], "rate_constants": {"about": "log₁₀ of rates in s⁻¹ over one saddle at one site, by harmonic transition-state theory. Each takes its method's energies, and r²SCAN+rVV10's quantum vibrations of the atoms that the zero-point terms cover, with those under 50 cm⁻¹ raised to that. The spread is that of the methods with dispersion. It isn't the whole error, since tunnelling, other paths, anharmonic motion and the other atoms' entropy are left out. None is given where a barrier is too low for the theory, or from a molecule that the method binds by under 3kT. They haven't been checked against measurements, and aren't rates of growth or etching.", "tables": [{"of": "From the gas over saddle 1. It's for a free site and an ideal gas at 1 Torr, and holds while adsorbed molecules mostly desorb again. None is given where they would mostly fill the site. The products lie above this saddle, so the whole step can be far slower. ", "rates": [{"celsius": 100, "log10_per_second": {"r²SCAN+rVV10": null, "HSE06-D3(BJ)": null, "rev-vdW-DF2": 3.5, "RPBE": -15.2, "ωB97M-V": null}}, {"celsius": 200, "log10_per_second": {"r²SCAN+rVV10": 3.8, "HSE06-D3(BJ)": null, "rev-vdW-DF2": 2.7, "RPBE": -12.1, "ωB97M-V": 3.8}}, {"celsius": 300, "log10_per_second": {"r²SCAN+rVV10": 3.0, "HSE06-D3(BJ)": null, "rev-vdW-DF2": 2.1, "RPBE": -10.1, "ωB97M-V": 3.0}}, {"celsius": 400, "log10_per_second": {"r²SCAN+rVV10": 2.6, "HSE06-D3(BJ)": 4.3, "rev-vdW-DF2": 1.8, "RPBE": -8.6, "ωB97M-V": 2.5}, "spread_in_decades": 2.5}]}, {"of": "From the path's start over saddle 1. The molecule can desorb instead, so this doesn't rank gases by how readily they react. The products lie above this saddle, so the whole step can be far slower.", "rates": [{"celsius": 100, "log10_per_second": {"r²SCAN+rVV10": 5.7, "HSE06-D3(BJ)": 5.8, "rev-vdW-DF2": 6.5, "RPBE": null, "ωB97M-V": 4.8}, "spread_in_decades": 1.7}, {"celsius": 200, "log10_per_second": {"r²SCAN+rVV10": 7.2, "HSE06-D3(BJ)": 7.2, "rev-vdW-DF2": 7.8, "RPBE": null, "ωB97M-V": 6.5}, "spread_in_decades": 1.3}, {"celsius": 300, "log10_per_second": {"r²SCAN+rVV10": 8.1, "HSE06-D3(BJ)": 8.2, "rev-vdW-DF2": 8.6, "RPBE": null, "ωB97M-V": 7.5}, "spread_in_decades": 1.1}, {"celsius": 400, "log10_per_second": {"r²SCAN+rVV10": 8.8, "HSE06-D3(BJ)": 8.8, "rev-vdW-DF2": 9.2, "RPBE": null, "ωB97M-V": 8.3}, "spread_in_decades": 0.9}]}, {"of": "Backwards from intermediate 1 over saddle 1.", "rates": [{"celsius": 100, "log10_per_second": {"r²SCAN+rVV10": 5.2, "HSE06-D3(BJ)": 4.7, "rev-vdW-DF2": 5.0, "RPBE": null, "ωB97M-V": 5.4}, "spread_in_decades": 0.7}, {"celsius": 200, "log10_per_second": {"r²SCAN+rVV10": 6.7, "HSE06-D3(BJ)": 6.3, "rev-vdW-DF2": 6.5, "RPBE": null, "ωB97M-V": 6.8}, "spread_in_decades": 0.5}, {"celsius": 300, "log10_per_second": {"r²SCAN+rVV10": 7.7, "HSE06-D3(BJ)": 7.3, "rev-vdW-DF2": 7.5, "RPBE": null, "ωB97M-V": 7.8}, "spread_in_decades": 0.5}, {"celsius": 400, "log10_per_second": {"r²SCAN+rVV10": 8.4, "HSE06-D3(BJ)": 8.1, "rev-vdW-DF2": 8.2, "RPBE": null, "ωB97M-V": 8.5}, "spread_in_decades": 0.4}]}]}, "notes": ["A separate search over sites and conformers found no product of this equation alone that lies more than 0.05 eV below this path's.", "The first search's path had its top at -0.47 eV from the reactants apart in r²SCAN+rVV10, and a saddle at which none of the step's bonds was clearly changing. So the search was repeated from another seed. That gave a path whose saddles and end reach -0.47 eV, and whose last energy, with any further reactions, is -0.12 eV. It was less sound or not clearly better, so this record gives the first. The first's last energy is -0.17 eV."], "states": {"about": "All of these are r²SCAN+rVV10's, unless a key names another method. An atom's number is its place in the cell, and a bonded neighbour is any atom within about 1.3 times the sum of the covalent radii, which at a saddle can be a mere contact. Energies count from the surface before the step, with any arriving gas far away. An imaginary wavenumber is from DFT's curvature along a direction that the optimiser's model gave, so its size is a lower limit. Stiff vibrations are the harmonic ones above 1300 cm⁻¹, of the atoms around the reacting bonds alone. A slab's gap and edges are those of the whole thin slab at its k-points, surface states and underside included, so they aren't the material's own. Where a molecule has no bound empty level, its LUMO is a state of its box. The dipole is the whole cell's, and is positive where its positive end is on top.", "in_order": [{"state": "the surface before the step", "is": "a minimum", "lengths_Å": {"N103–H105": 1.01}, "stiff_vibrations_per_cm": [1579, 3475, 3579], "bonded_neighbours_Å": {"N103": "H105 1.01, H104 1.01, Al87 1.83", "H105": "N103 1.01"}, "bader_charges_e": {"N103": -1.55, "H105": 0.35}, "gap_eV": {"r²SCAN+rVV10": 4.15, "HSE06-D3(BJ)": 4.92}, "band_edges_from_the_vacuum_eV": {"r²SCAN+rVV10": {"highest_filled": -5.27, "lowest_empty": -1.12}, "HSE06-D3(BJ)": {"highest_filled": -5.92, "lowest_empty": -1.0}}, "dipole_e_Å": 0.0}, {"state": "the arriving gas", "is": "a molecule of SiCl₄", "lengths_Å": {"Si145–Cl146": 2.02}, "bonded_neighbours_Å": {"Si145": "Cl149 2.02, Cl148 2.02, Cl147 2.02, Cl146 2.02", "Cl146": "Si145 2.02"}, "bader_charges_e": {"Si145": 3.03, "Cl146": -0.76}, "homo_lumo_gap_eV": {"r²SCAN+rVV10": 7.08, "HSE06-D3(BJ)": 7.89}}, {"state": "the path's start", "is": "a minimum", "energy_eV": -1.01, "lengths_Å": {"Si145–N103": 1.96, "N103–H105": 1.02, "Si145–Cl146": 2.23, "H105–Cl146": 2.54}, "stiff_vibrations_per_cm": [1575, 3405, 3457], "bonded_neighbours_Å": {"N103": "H104 1.02, H105 1.02, Al87 1.91, Si145 1.96", "H105": "N103 1.02", "Si145": "N103 1.96, N109 1.98, Cl149 2.15, Cl147 2.16, Cl146 2.23, Cl148 2.25", "Cl146": "Si145 2.23"}, "bader_charges_e": {"N103": -1.6, "H105": 0.39, "Si145": 3.01, "Cl146": -0.77, "sum over the atoms from the gas": -0.07}, "gap_eV": {"r²SCAN+rVV10": 3.66, "HSE06-D3(BJ)": 4.41}, "dipole_e_Å": -1.28, "other_bonds_since_the_reactants": "N109–Si145 formed"}, {"state": "saddle 1", "is": "a saddle", "energy_eV": -0.47, "lengths_Å": {"Si145–N103": 1.88, "N103–H105": 1.06, "Si145–Cl146": 3.23, "H105–Cl146": 1.96}, "angles_deg": {"H105–N103–Si145": 93, "Cl146–Si145–N103": 65}, "imaginary_wavenumber_per_cm": 30, "stiff_vibrations_per_cm": [1547, 2711, 3312], "bonded_neighbours_Å": {"N103": "H104 1.03, H105 1.06, Si145 1.88, Al87 1.93", "H105": "N103 1.06", "Si145": "N103 1.88, N109 1.95, Cl148 2.09, Cl149 2.09, Cl147 2.17", "Cl146": "none"}, "bader_charges_e": {"N103": -1.75, "H105": 0.45, "Si145": 3.04, "Cl146": -0.74}, "gap_eV": {"r²SCAN+rVV10": 3.55, "HSE06-D3(BJ)": 4.26}, "dipole_e_Å": -1.15, "other_bonds_since_the_reactants": "N109–Si145 formed"}, {"state": "intermediate 1", "is": "a minimum", "energy_eV": -0.99, "lengths_Å": {"Si145–N103": 1.86, "N103–H105": 1.06, "Si145–Cl146": 4.23, "H105–Cl146": 2.05}, "stiff_vibrations_per_cm": [1567, 2736, 3287], "bonded_neighbours_Å": {"N103": "H104 1.03, H105 1.06, Si145 1.86, Al87 1.93", "H105": "N103 1.06", "Si145": "N103 1.86, N109 1.91, Cl149 2.05, Cl148 2.14, Cl147 2.19", "Cl146": "none"}, "bader_charges_e": {"N103": -1.76, "H105": 0.46, "Si145": 3.05, "Cl146": -0.76}, "gap_eV": {"r²SCAN+rVV10": 3.45, "HSE06-D3(BJ)": 4.2}, "dipole_e_Å": -1.01, "other_bonds_since_the_reactants": "N109–Si145 formed"}, {"state": "saddle 2", "is": "a saddle", "energy_eV": -0.58, "lengths_Å": {"Si145–N103": 1.72, "N103–H105": 2.4, "Si145–Cl146": 4.18, "H105–Cl146": 1.3}, "angles_deg": {"H105–N103–Si145": 88, "Cl146–Si145–N103": 57}, "imaginary_wavenumber_per_cm": 177, "stiff_vibrations_per_cm": [2735, 3440], "bonded_neighbours_Å": {"N103": "H104 1.02, Si145 1.72, Al87 1.83", "H105": "Cl146 1.30", "Si145": "N103 1.72, N109 1.96, Cl149 2.10, Cl148 2.16, Cl147 2.21", "Cl146": "H105 1.30"}, "bader_charges_e": {"N103": -1.98, "H105": 0.34, "Si145": 3.05, "Cl146": -0.35}, "gap_eV": {"r²SCAN+rVV10": 3.92, "HSE06-D3(BJ)": 4.68}, "dipole_e_Å": -0.97, "other_bonds_since_the_reactants": "N109–Si145 formed"}, {"state": "the path's end", "is": "a minimum", "energy_eV": -0.63, "lengths_Å": {"Si145–N103": 1.7, "N103–H105": 3.14, "Si145–Cl146": 4.17, "H105–Cl146": 1.3}, "stiff_vibrations_per_cm": [2617, 3460], "bonded_neighbours_Å": {"N103": "H104 1.02, Si145 1.70, Al87 1.82", "H105": "Cl146 1.30", "Si145": "N103 1.70, N109 1.96, Cl149 2.14, Cl148 2.16, Cl147 2.20", "Cl146": "H105 1.30"}, "bader_charges_e": {"N103": -1.98, "H105": 0.36, "Si145": 3.05, "Cl146": -0.38}, "gap_eV": {"r²SCAN+rVV10": 3.93, "HSE06-D3(BJ)": 4.69}, "dipole_e_Å": -0.93, "other_bonds_since_the_reactants": "N109–Si145 formed"}, {"state": "the surface after the step", "is": "a minimum", "lengths_Å": {"Si145–N103": 1.71}, "stiff_vibrations_per_cm": [3477], "bonded_neighbours_Å": {"N103": "H104 1.02, Si145 1.71, Al87 1.82", "Si145": "N103 1.71, N109 1.98, Cl149 2.09, Cl148 2.17, Cl147 2.21"}, "bader_charges_e": {"N103": -1.98, "Si145": 3.05}, "gap_eV": {"r²SCAN+rVV10": 4.03, "HSE06-D3(BJ)": 4.79}, "band_edges_from_the_vacuum_eV": {"r²SCAN+rVV10": {"highest_filled": -6.99, "lowest_empty": -2.95}, "HSE06-D3(BJ)": {"highest_filled": -7.67, "lowest_empty": -2.87}}, "dipole_e_Å": -0.96, "other_bonds_since_the_reactants": "N109–Si145 formed"}, {"state": "the leaving gas", "is": "a molecule of HCl", "lengths_Å": {"H105–Cl146": 1.28}, "stiff_vibrations_per_cm": [2970], "bonded_neighbours_Å": {"H105": "Cl146 1.28", "Cl146": "H105 1.28"}, "bader_charges_e": {"H105": 0.29, "Cl146": -0.29}, "homo_lumo_gap_eV": {"r²SCAN+rVV10": 7.77, "HSE06-D3(BJ)": 8.29}}]}, "structures": {"about": "Positions in Å of the reacting groups and the atoms that hold them, with the vacuum along +z. The slab is periodic in its plane, so two bonded atoms may be printed a cell apart. The minima and saddles are r²SCAN+rVV10's.", "the path's start": "Al87 0.61 8.77 17.47; N103 0.81 8.45 19.33; H104 0.73 7.46 19.55; H105 -0.03 8.83 19.75; N109 3.35 9.88 19.37; Si145 2.09 9.09 20.68; Cl146 0.97 11.02 20.58; Cl147 0.76 8.20 22.14; Cl148 3.23 7.17 20.36; Cl149 3.46 9.79 22.19", "saddle 1": "Al87 0.63 8.76 17.48; N103 0.90 8.39 19.35; H104 0.35 7.56 19.61; H105 0.32 9.18 19.77; N109 3.01 9.94 19.45; Si145 2.26 8.58 20.63; Cl146 0.07 10.95 20.58; Cl147 1.11 7.25 21.89; Cl148 3.83 7.23 20.35; Cl149 2.83 9.76 22.26", "saddle 2": "Al87 0.63 8.77 17.54; N103 0.98 8.31 19.27; H104 0.35 7.57 19.59; H105 -0.54 9.42 20.76; N109 3.05 9.95 19.42; Si145 2.20 8.52 20.46; Cl146 -1.78 9.62 21.08; Cl147 1.46 6.79 21.62; Cl148 4.18 7.68 20.60; Cl149 1.83 9.89 22.01", "the path's end": "Al87 0.63 8.76 17.53; N103 1.02 8.25 19.23; H104 0.35 7.57 19.58; H105 -0.52 9.77 21.51; N109 3.05 9.97 19.42; Si145 2.16 8.57 20.46; Cl146 -1.79 9.65 21.26; Cl147 1.37 6.97 21.75; Cl148 4.13 7.70 20.66; Cl149 1.68 10.06 21.91"}, "notes_on_the_results": {"doubts": ["At saddle 1 none of the step's own bonds is clearly forming or breaking: each is either well beyond a bond's length or little changed by the unstable mode, in which Cl147 moves most. So it's either a very loose saddle or that of another motion on the way, such as a group's turning. Values that rest on it are this path's, and a better path may lie lower."]}, "run_times": ["search for the step's paths with the learned potential PET-MAD and D3(BJ), 2 runs (149 atoms): 18,618 to 18,887 s each on 16 vCPUs (AMD EPYC).", "first guesses at the step's saddles with the learned potential PET-MAD and D3(BJ), 2 runs (149 atoms): 531 to 729 s each on 16 vCPUs (AMD EPYC).", "searches for saddles and their ends with a learned potential, and not DFT, 6 runs (149 atoms): 28 to 602 s each on one shared H100.", "turning groups about their bonds, with no energies, 2 runs: 3 to 5 s each on 4 vCPUs (AMD EPYC).", "relaxations with a learned potential, and not DFT, 3 runs (147 to 149 atoms): 29 to 61 s each on one shared H100.", "checks of the proposed structures with the learned potential PET-MAD and D3(BJ), 3 runs (149 atoms): 37 to 919 s each on 8 vCPUs (AMD EPYC, Intel Xeon).", "r²SCAN+rVV10 relaxation in our DFT code, with the learned potential PET-MAD choosing the steps, 15 runs (144 to 149 atoms): 29 to 140 s each on 16 vCPUs (AMD EPYC, Intel Xeon).", "r²SCAN+rVV10 single point in our DFT code, with a search for lower electronic states, 25 runs (144 to 149 atoms): 32 to 200 s each on 16 vCPUs (AMD EPYC, AMD EPYC 9755, Intel Xeon, Intel Xeon 6975P-C).", "r²SCAN+rVV10 relaxation of a molecule in our DFT code, with the learned potential PET-MAD choosing the steps, 3 runs (2 to 5 atoms): 16 to 23 s each on 8 vCPUs (AMD EPYC, Intel Xeon).", "r²SCAN+rVV10 single point of a molecule in our DFT code, with a search for lower electronic states, 3 runs (2 to 5 atoms): 16 to 32 s each on 8 vCPUs (AMD EPYC, Intel Xeon).", "r²SCAN+rVV10 search for saddles and their ends in our DFT code, with the learned potential PET-MAD choosing the steps, 2 runs (149 atoms): 945 to 2,376 s each on 16 vCPUs (AMD EPYC, Intel Xeon).", "search for the lowest product with the learned potential PET-MAD and D3(BJ) (149 atoms): 506 s on 16 vCPUs (Intel Xeon).", "rev-vdW-DF2 single point of a molecule in our DFT code, with a search for lower electronic states, 3 runs (2 to 5 atoms): 13 to 24 s each on 8 vCPUs (AMD EPYC, Intel Xeon).", "RPBE single point of a molecule in our DFT code, with a search for lower electronic states, 3 runs (2 to 5 atoms): 7 to 9 s each on 8 vCPUs (AMD EPYC, AMD EPYC 9755).", "HSE06-D3(BJ) single point of a molecule in our DFT code, with a search for lower electronic states, 3 runs (2 to 5 atoms): 12 to 27 s each on 8 vCPUs (AMD EPYC, Intel Xeon).", "ωB97M-V single point of a molecule in our DFT code, with a search for lower electronic states, 3 runs (2 to 5 atoms): 39 to 68 s each on 8 vCPUs (AMD EPYC, AMD EPYC 9755).", "rev-vdW-DF2 single point in our DFT code, with a search for lower electronic states, 4 runs (144 to 149 atoms): 37 to 137 s each on 16 vCPUs (AMD EPYC, Intel Xeon, Intel Xeon 6975P-C).", "RPBE single point in our DFT code, with a search for lower electronic states, 4 runs (144 to 149 atoms): 17 to 26 s each on 16 vCPUs (AMD EPYC, Intel Xeon, Intel Xeon 6975P-C).", "HSE06-D3(BJ) single point in our DFT code, with a search for lower electronic states (144 atoms): 16 s on one H200.", "ωB97M-V single point in our DFT code, with a search for lower electronic states (144 atoms): 23 s on one H200.", "rev-vdW-DF2 single points on 5 structures in our DFT code, with a search for lower electronic states, 2 runs (149 atoms): 167 to 180 s each on 16 vCPUs (AMD EPYC).", "RPBE single points on 5 structures in our DFT code, with a search for lower electronic states, 2 runs (149 atoms): 137 to 187 s each on 16 vCPUs (Intel Xeon).", "HSE06-D3(BJ) single points on 5 structures in our DFT code, with a search for lower electronic states, 2 runs (149 atoms): 54 to 59 s each on one H100.", "ωB97M-V single points on 5 structures in our DFT code, with a search for lower electronic states, 2 runs (149 atoms): 116 to 145 s each on one H100.", "r²SCAN+rVV10 force constants by finite differences in our DFT code, 13 runs (144 to 149 atoms): 120 to 722 s each on 16 vCPUs (AMD EPYC, AMD EPYC 9755, Intel Xeon, Intel Xeon 6975P-C).", "r²SCAN+rVV10 force constants by finite differences in our DFT code, 3 runs (2 to 5 atoms): 26 to 68 s each on 8 vCPUs (AMD EPYC, Intel Xeon).", "HSE06-D3(BJ) single point in our DFT code, with a search for lower electronic states, 3 runs (147 to 149 atoms): 14 to 19 s each on one H100.", "ωB97M-V single point in our DFT code, with a search for lower electronic states, 3 runs (147 to 149 atoms): 26 to 34 s each on one H100."]}